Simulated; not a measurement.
{"formula": "Rh2UO6", "space_group": "P4_2/mnm", "property": "band gap", "method": {"name": "HSE06, without phonons or spin–orbit coupling, but for the values that name the coupling", "program": "dft", "known_error": "In our three tests on gaps that end in an empty f level, HSE06 without spin–orbit coupling lay 0 to 1.1 eV above the measured optical gap."}, "notes": ["In our tests on eight semiconductors of Ru or Ir, HSE06's gaps were 0.3 eV wider than measured on average, and r²SCAN's were the nearer in six.", "HSE06's band edges were sought on its k-mesh, at points where the ground state's bands lie at or near their edges, and where its own levels pointed to a narrower gap. So a place that symmetry doesn't fix is usually taken from those bands, and is only rough.", "The change that spin–orbit coupling makes to the gap is from HSE06 made self-consistent with it.", "Coordinates of k are in the reciprocal axes of the conventional cell."], "structure": {"cell": {"a": 4.765, "c": 9.367}, "sites": [["Rh", "4e", 0, 0, 0.3304], ["U", "2a", 0, 0, 0], ["O", "4f", 0.3131, 0.3131, 0], ["O", "8j", 0.2985, 0.2985, 0.3322]], "relaxed_in": "r²SCAN", "starting_structure": "a calculated one from the Materials Project"}, "values": {"band_gap_eV": 2.06, "gap_type": "indirect", "valence_top_at": "near k = (0.4, 0, 0)", "conduction_bottom_at": "near k = (0.25, 0.25, 0.5)", "least_direct_gap_eV": 2.19, "least_direct_gap_at": "near k = (0.25, 0.25, 0)", "band_gap_with_spin_orbit_eV": 1.95, "least_direct_gap_with_spin_orbit_eV": 2.06}, "ground_state": {"method": "r²SCAN", "program": "dft", "energy_above_hull_meV_per_atom": 0, "band_gap_eV": 0.65, "band_gap_with_spin_orbit_eV": 0.5, "magnetic_order": "none"}, "notes_on_the_results": {"notes": ["The coupling changes the ground state's gap, and its direct gaps on average, by so little that the bands are taken not to be inverted by it."]}, "run_times": {"this_property": ["HSE06 single point with band energies (18 atoms, 64 k-points, bands at 2 k-points): 73 s on 16 vCPUs (AMD EPYC).", "HSE06+SOC single point with band energies (18 atoms, 64 k-points, bands at 2 k-points): 11 min on 32 vCPUs (Intel Xeon).", "Together these used 6.0 vCPU-hours."]}}